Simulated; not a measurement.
{"formula": "BiV3O9", "space_group": "C222_1", "property": "surface energy and band edges", "of": {"face": "(0 1 0)", "termination": "2 O, with 2 V at 1.62 Å beneath it as cut"}, "method": {"name": "r²SCAN on a slab, with HSE06 for the band edges that are marked so", "program": "dft", "known_error": "In our tests on ten faces, ionisation energies were on average 0.4 eV off in HSE06 and 0.8 in r²SCAN, and up to 1.1 and 1.7 too low (MgO), and seven faces' affinities 0.3 and 0.4 eV off on average, and up to 0.9 and 1.2; the surface energy is untested."}, "notes": ["The band edges are the crystal's own, and leave out the face's states in the gap.", "The cut isn't flat, but goes round some atoms.", "The cut breaks 5.9 Bi–O (2.53 Å) bonds per nm², for the two new faces together.", "The slab is bare and stoichiometric. A learned potential (PET-OMat) chose its cut and starting positions, from which r²SCAN relaxed it, with its middle held. A reconstruction may have been missed.", "The remaining notes are on the crystal's structure and ground state.", "With spin–orbit coupling a gap in r²SCAN is usually too narrow, so it needn't be nearer the real one than the gap without."], "caution": "Some of these results are doubtful; see the notes after them.", "values": {"surface_energy_J_per_m2": 0.2, "ionisation_energy_eV": 9.07, "electron_affinity_eV": 6.2, "ionisation_energy_hse06_eV": 9.79, "electron_affinity_hse06_eV": 5.79, "gap_at_face_eV": 2.42, "filled_surface_states_above_valence_top_eV": 0.45, "tensile_surface_stress_averaged_over_directions_N_per_m": 0.2, "outer_atoms_move_out_from_slab_middle_A": {"O": 0.01}}, "structure": {"cell": {"a": 8.997, "b": 11.779, "c": 7.521}, "sites": [["Bi", "4a", 0.1235, 0, 0], ["V", "4a", 0.7429, 0, 0], ["V", "8c", 0.0279, 0.3239, 0.468], ["O", "4b", 0, 0.3719, 0.25], ["O", "8c", 0.0147, 0.186, 0.4767], ["O", "8c", 0.1265, 0.3884, 0.9262], ["O", "8c", 0.1513, 0.0259, 0.6783], ["O", "8c", 0.1939, 0.3729, 0.5366]], "relaxed_in": "r²SCAN", "starting_structure": "a calculated one from the Alexandria database", "slab": {"atoms": 78, "thickness_A": 17.7, "surface_cell": {"a": 7.52, "b": 9.0, "gamma": 90.0}}}, "ground_state": {"method": "r²SCAN", "program": "dft", "energy_above_hull_meV_per_atom": 45, "magnetic_order": "none"}, "notes_on_the_results": {"notes": ["Relaxing moves O atoms by up to 1.2 Å, so the values are of a face that has rearranged, and may no longer end as it was cut.", "The surface stress isn't converged with thickness: a thinner slab gives 0.5 N/m.", "The values leave out spin–orbit coupling, which takes the crystal's gap from 2.87 to 2.74 eV, and can move both band edges.", "The remaining notes are on the crystal's structure and ground state.", "Without spin–orbit coupling, a wide gap in r²SCAN of an oxide of Bi is typically within about 10% of the measured edge of absorption."]}, "run_times": {"this_property": ["The learned potential PET-OMat, first guess at the structure, which DFT may not use (26 atoms): 9 s on 4 vCPUs (Intel Xeon).", "The learned potential PET-OMat, screening and relaxations of candidate slabs, 3 runs (at most 128 atoms): from 2.8 min (1 face) to 15 min (12 faces) on 16 vCPUs (Intel Xeon), summing to 21 min.", "r²SCAN relaxation in a fixed cell, 5 runs (cell with vacuum): from 27 s (52 atoms, 6 k-points, 8 steps) to 2.9 min (130 atoms, 6 k-points, 11 steps) on 16 vCPUs, summing to 6.4 min.", "r²SCAN relaxation in a fixed cell (78 atoms, 6 k-points, cell with vacuum, 8 steps): 7 s on one H100 GPU.", "r²SCAN single point, 5 runs (cell with vacuum): from 18 s (78 atoms, 9 k-points) to 90 s (130 atoms, 6 k-points) on 16 vCPUs, summing to 3.8 min.", "r²SCAN single point, 4 runs: from 22 s (52 atoms, 4 k-points, cell with vacuum) to 34 s (26 atoms, 45 k-points) on 4 vCPUs, summing to 2.0 min.", "r²SCAN single point (78 atoms, 6 k-points, cell with vacuum): 4 s on one H100 GPU.", "r²SCAN single point with band energies, 3 runs (cell with vacuum): from 57 s (78 atoms, 9 k-points, bands at 16 k-points) to 2.6 min (130 atoms, 6 k-points, bands at 14 k-points) on 16 vCPUs, summing to 4.5 min.", "r²SCAN single point with band energies (26 atoms, 3×3×3 k-mesh, bands at 1 k-point): 14 s on 4 vCPUs (AMD EPYC).", "HSE06 single point with band energies (26 atoms, 3×3×3 k-mesh, bands at 4 k-points): 59 s on 16 vCPUs (AMD EPYC).", "HSE06 single point (52 atoms, 4 k-points, cell with vacuum): 42 s on 16 vCPUs (AMD EPYC).", "Together these used 10 vCPU-hours and 11 s of an H100.", "These runs were for 3 cuts of its faces together."]}}